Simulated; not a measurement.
{"formula": "La2Co14B", "space_group": "P4_2/mnm", "property": "orbital make-up of the electronic states", "method": {"name": "r²SCAN, with Löwdin's projections of the states", "program": "our DFT code", "known_error": "In our tests on 61 crystals, our DFT code and VASP agreed within 0.05 eV on a centre and 1 point on a share nine times in ten, but another choice of orbitals often changes a share by 10 to 60% of itself, and typically moves a centre by 0.1 eV, or by 0.3 for an early metal's d and 0.7 for a metal's p."}, "notes": ["Our DFT code projects the states on free atoms' orbitals, made orthogonal by Löwdin's method, and our own script averages over energy, so counts and shares are approximate.", "A shell's centre is the mean energy of the middle 80% of its filled states, over all its element's atoms, and its marks are the means around their 10% and 90% points. Its count includes its share of the bonds, so a formally empty shell has one too.", "Energies are from the Fermi level, and states are counted down to −12 eV, or −17 for La 5d and B 2p. A shell may have gaps between its marks, so its centre is a mean and needn't be a level. Weight in a distant band can pull a mark far out, and the centre too.", "Densities of states are of both spins, and are converged to about 5%, except beside narrow peaks and in dips. Those at the Fermi level are averaged over about 0.1 eV, so beside a steep edge they take in its tail.", "The rest of the states lies in shells that aren't named, such as most elements' outer s, or in no orbital, as between the atoms. Most metals' empty p shells aren't projected on, so their neighbours' counts and shares take in part of that weight.", "The d shell of La is wide enough to take in part of the neighbours' states, so its weight in the filled states and at the Fermi level can be too high.", "The f shell of La is empty in the free atom, so its count is mixed in from other states, and its weight in the filled states and at the Fermi level depends much on the projection.", "The remaining notes are on the crystal's structure and ground state.", "r²SCAN puts the magnetic metals Cr, Fe and Co too low in energy beside many of their compounds, so one that has been made can seem unstable, most of all where that element is among its competing phases.", "r²SCAN can give a metal moments that are too large, or that the real one lacks, and can choose the wrong order."], "structure": {"cell": {"a": 8.628, "c": 11.929}, "sites": [["La", "4f", 0.1394, 0.1394, 0], ["La", "4g", 0.2658, 0.7342, 0], ["Co", "4c", 0, 0.5, 0], ["Co", "4e", 0, 0, 0.3876], ["Co", "8j", 0.1838, 0.1838, 0.2524], ["Co", "8j", 0.3996, 0.3996, 0.2847], ["Co", "16k", 0.0319, 0.6412, 0.1824], ["Co", "16k", 0.0665, 0.7205, 0.3768], ["B", "4f", 0.3738, 0.3738, 0]], "relaxed_in": "r²SCAN", "starting_structure": "a calculated one from the Materials Project"}, "values": {"filled_shells": {"La 5d": {"electrons_per_atom": 2.6, "centre_eV": -2.73, "lower_mark_eV": -5.8, "upper_mark_eV": -0.6}, "La 4f": {"electrons_per_atom": 0.2, "centre_eV": -1.88, "lower_mark_eV": -4.3, "upper_mark_eV": -0.3}, "Co 3d": {"electrons_per_atom": 7.7, "centre_eV": -2.75, "lower_mark_eV": -4.7, "upper_mark_eV": -0.9}, "B 2p": {"electrons_per_atom": 2.8, "centre_eV": -4.11, "lower_mark_eV": -6.5, "upper_mark_eV": -1.2}}, "states_at_the_fermi_level_per_eV_per_atom": 0.82, "mean_states_per_eV_per_atom_in_ranges_from_the_fermi_level": {"−1.5 to 0 eV": 0.85, "−0.3 to 0 eV": 0.71, "0 to 0.3 eV": 0.97, "0 to 1.5 eV": 1.04}, "shares_at_the_fermi_level_percent": {"Co 3d": 79, "La 5d": 7, "B 2p": 2, "La 4f": 1, "the rest": 11}, "states_at_the_fermi_level_per_eV_per_atom_of_its_element": {"La 5d": 0.5, "La 4f": 0.086, "Co 3d": 0.78, "B 2p": 0.28}}, "ground_state": {"method": "r²SCAN", "program": "our DFT code", "energy_above_hull_meV_per_atom": 31, "magnetic_order": "ferromagnetic"}, "notes_on_the_results": {"notes": ["Within 1.5 eV of the Fermi level the density of states, per eV and atom and averaged over about 0.1 eV, is highest (1.42) at the lower end of that range. Within 1.5 eV of the Fermi level it is lowest (0.57) at +1.45 eV."]}, "run_times": {"this_property": ["Our DFT code, r²SCAN single point with density of states (68 atoms, 48 k-points, 384-point k-mesh for the density of states, spin-polarised): 21 min on 16 vCPUs (AMD EPYC)."]}}